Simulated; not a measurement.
{"formula": "Rb3CrCl7", "space_group": "P4/mbm", "property": "plasma frequency and Fermi velocity", "method": {"name": "r²SCAN+U+rVV10 (U = 1 eV on Cr)", "program": "The DFT code and BoltzTraP2 26.3.1", "known_error": "In our tests on 28 metals, its plasma frequencies missed the measured ones by 13% in the median and were mostly too high, most of all in the magnets Fe and FeSn, at 1.7 and 2.6 times the measured."}, "notes": ["BoltzTraP2 interpolated the bands from 1540 irreducible k-points. The sums over the Fermi surface are at 300 K, without spin–orbit coupling. The plasma frequency is Drude's, unscreened. All electrons are taken to have one mean free path λ, which isn't calculated. Correlations that make electrons heavier are left out.", "These figures depend on the U, and this method can leave a real Mott insulator metallic.", "These are the figures of the magnetic order that is given, and can change much with that order.", "The remaining notes are on the crystal's structure and ground state.", "r²SCAN+U+rVV10 can choose the wrong magnetic order, or give one to a crystal that really has none."], "caution": "The crystal's structure or ground state is in some doubt; see the notes after the results.", "structure": {"cell": {"a": 9.571, "c": 6.75}, "sites": [["Rb", "2a", 0, 0, 0], ["Rb", "4h", 0.1771, 0.6771, 0.5], ["Cr", "2d", 0, 0.5, 0], ["Cl", "2b", 0, 0, 0.5], ["Cl", "4g", 0.1718, 0.6718, 0], ["Cl", "8k", 0.3804, 0.8804, 0.2431]], "relaxed_in": "r²SCAN+U+rVV10 (U = 1 eV on Cr)", "starting_structure": "a calculated one from the Alexandria database"}, "values": {"plasma_frequency_eV": 0.73, "rms_fermi_velocity_1e5_m_per_s": 0.86, "resistivity_times_mean_free_path_1e-16_ohm_m2": 91.6, "lowest_plasma_frequency_eV": 0.66, "highest_plasma_frequency_eV": 0.85, "resistivity_times_mean_free_path_along_best_axis_1e-16_ohm_m2": 69.6, "resistivity_times_mean_free_path_along_worst_axis_1e-16_ohm_m2": 109, "spin_polarisation_of_current_percent": 99}, "ground_state": {"method": "r²SCAN+U+rVV10", "program": "dft", "energy_above_hull_meV_per_atom": 80, "magnetic_order": "ferromagnetic"}, "notes_on_the_results": {"notes": ["The plasma frequency is 0.66 eV in the ab plane and 0.85 along c, with a root mean square of 0.73.", "The resistivity times λ is 109 × 10⁻¹⁶ Ω m² in the ab plane and 69.6 along c, with a harmonic mean of 91.6.", "The mean plasma frequency is 0.73 eV for the majority spin and 0.05 eV for the minority spin, which add in squares. In these sums the two spins have 0.76 and 0.01 states per eV and atom, with root-mean-square velocities of 0.86 and 0.54 × 10⁵ m/s. With one relaxation time, the current's spin polarisation is 99%, in favour of the majority spin.", "The remaining notes are on the crystal's structure and ground state.", "The ground state's Fermi level lies about 0.2 eV below a gap of about 2.3 eV, with 2 holes between them for every 22 atoms.", "The crystal comes out as a metal with its U, which suits insulators: a U favours moments, and an order of charges or orbitals that would open a gap can be missed."]}, "run_times": {"this_property": ["r²SCAN+U+rVV10 single point with band energies, 15 runs (22 atoms, 192 k-points, spin-polarised): from 48 s (bands at 252 k-points) to 3.4 min (bands at 320 k-points) on 16 vCPUs, summing to 24 min.", "BoltzTraP2, band interpolation and Boltzmann transport, 6 runs (22 atoms): from 3 s (28 bands, 24 irreducible k-points) to 27 s (29 bands, 1,540 irreducible k-points) on 4 vCPUs (Intel Xeon), summing to 58 s.", "Together these used 6.5 vCPU-hours."]}}